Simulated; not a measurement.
{"formula": "BiTeI", "space_group": "P3m1", "property": "relaxed structure and ground state", "method": {"name": "rev-vdW-DF2", "program": "VASP 6.6.1", "in_general": "The crystal is relaxed with density functional theory in VASP, a plane-wave PAW code, using rev-vdW-DF2, a nonlocal van der Waals functional, with spin. DFT starts from a learned potential's guess (PET-MAD or PET-OMat) where that lies near the starting structure, and from the starting structure too where the guess goes far. A few collinear magnetic orders are tried wherever a moment survives, and the relaxation keeps the starting symmetry unless such an order lowers it. All this is at 0 K, for perfectly ordered crystals, without zero-point energy, spin–orbit coupling or a Hubbard U. VASP gives the energies, forces and stresses, and our own optimiser moves the atoms and the cell, with the stress corrected for the finite cutoff.", "caveats": ["Spin–orbit coupling, which is left out, may narrow or close this gap. In our tests on 266 insulators with bismuth, pooled over methods from PBE and r²SCAN to hybrids and G₀W₀, it took 0.45 eV off the gap in the median, and up to 1.7.", "It is sometimes given in P3, a subgroup of this structure's P3m1."]}, "values": {"volume_Å3_per_atom": 38.28, "density_g_per_cm3": 6.7, "formation_energy_eV_per_atom": -0.351, "band_gap_eV": 1.11, "least_direct_gap_eV": 1.14, "magnetic_order": "none"}, "structure": {"cell": {"a": 4.377, "c": 6.919}, "sites": [["Bi", "1a", 0, 0, 0], ["Te", "1b", "1/3", "2/3", 0.2484], ["I", "1c", "2/3", "1/3", 0.6942]], "relaxed_in": "rev-vdW-DF2", "starting_structure": "a calculated one from the Materials Project", "before_relaxation": {"space_group": "P3m1", "cell": {"a": 4.396, "c": 7.223}, "sites": [["Bi", "1a", 0, 0, 0], ["Te", "1b", "1/3", "2/3", 0.2345], ["I", "1c", "2/3", "1/3", 0.7102]]}}, "notes_on_the_results": {"notes": ["Relaxed BiTeI: space group P3m1, 3 atoms in the primitive cell, 38.28 Å³ per atom, 6.70 g/cm³", "Neighbours: Bi has 3 Te at 3.06 Å and 3 I at 3.30 Å [BiTe₃I₃ octahedron, angles 83 to 93°]. Te has 3 Bi at 3.06 Å. I has 3 Bi at 3.30 Å.", "The strongest bonds, judged by their lengths, form layers, and the shortest contact between those is Te–I at 3.99 Å.", "Formation energy: −0.351 eV per atom, from rhombohedral Bi (space group R-3m), trigonal Te (space group P3_121) and solid I₂ (space group Cmce).", "Magnetism: no moments survive from a start with parallel spins.", "Band gap (rev-vdW-DF2): 1.11 eV, indirect, from a point near k = (0.04, 0.01, 0.47) to A. At their nearest, the two edges' k-points lie 0.09 Å⁻¹ apart. The least direct gap is 1.14 eV, at A. Spin–orbit coupling, which is left out, may narrow or close this gap. In our tests on 266 insulators with bismuth, pooled over methods from PBE and r²SCAN to hybrids and G₀W₀, it took 0.45 eV off the gap in the median, and up to 1.7. Here k is in the reciprocal axes of the conventional cell."]}, "run_times": {"this_calculation": ["VASP, rev-vdW-DF2 single point (3 atoms, 48 k-points, spin-polarised, light settings): 16 s on 16 vCPUs (AMD EPYC).", "The learned potential PET-OMat, finite-difference Hessian to precondition DFT's relaxation, 2 runs (3 atoms): 8 s each on 4 vCPUs (AMD EPYC).", "VASP, rev-vdW-DF2 relaxation, 2 runs (3 atoms): 58 s (240 k-points, 3 steps) and 95 s (48 k-points, 5 steps) on 16 vCPUs (AMD EPYC).", "VASP, rev-vdW-DF2 single point with band energies, 3 runs (3 atoms, 108 k-points): from 19 s (bands at 11 k-points) to 42 s (bands at 102 k-points) on 16 vCPUs (AMD EPYC), summing to 1.7 min.", "Together these used 73 vCPU-minutes."]}}